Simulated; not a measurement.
{"formula": "YScO2Se", "space_group": "P2_1/m", "property": "point defect", "of": {"defect": "N on O's site", "site": ["O", "2e", 0.9691, 0.25, 0.1038]}, "method": {"name": "r²SCAN supercell at one k-point, searched from several starting structures in PBEsol, relaxed in VASP, given its energies by single points in our DFT code, corrected for its size, and set against HSE06's band edges", "program": "VASP 6.6.1 for the supercells' structures, with our DFT code for their energies, our DFT code for the band edges and the permittivity, and pydefect 0.10.1 for the correction", "known_error": "Twenty-four acceptors' levels were 0.26 eV from measured ones on average, and mostly too deep; formation energies were 0.5 eV off for Schottky and Frenkel pairs, nearly all in halides, and a like calculation of neutral oxygen vacancies was 0.8 eV off. All those tests but the oxygen vacancies' had VASP's energies for the supercells, and not our DFT code's. The cells weren't relaxed again in our DFT code, which would usually change the energies only slightly."}, "notes": ["The remaining notes are on the crystal's structure and ground state.", "The gap in r²SCAN is typically 20 to 30% too narrow, by our tests."], "caution": "Some of these results are doubtful; see the notes after them.", "values": {"host_band_gap_eV": 3.25, "stable_charges": [1, -1], "further_charges_may_be_stable": true, "transition_levels": [{"charges": "+1/-1", "above_valence_band_eV": null, "below_conduction_band_eV": null}], "formation_energy_with_fermi_level_at_valence_band_top_eV": {"+1": null, "-1": 2.48}, "formation_energy_with_fermi_level_in_mid_gap_eV": 0.86, "growth_for_these_energies": {"favours_the_defect": "most", "chemical_potentials_from_elements_at_0_K_eV": {"N": -1.03, "O": -4.21}, "in_equilibrium_with": ["N₂ gas at 1000 K and 1 bar", "solid Sc₂O₃ from the Materials Project", "solid ScN from the Materials Project"]}}, "structure": {"cell": {"a": 6.378, "b": 3.935, "c": 7.322, "beta": 110.66}, "sites": [["Y", "2e", 0.1879, 0.25, 0.4343], ["Sc", "2e", 0.1562, 0.25, 0.9269], ["O", "2e", 0.9691, 0.25, 0.1038], ["O", "2e", 0.9861, 0.25, 0.6333], ["Se", "2e", 0.5328, 0.25, 0.2551]], "relaxed_in": "r²SCAN", "starting_structure": "a calculated one from the Alexandria database"}, "ground_state": {"method": "r²SCAN", "program": "our DFT code", "energy_above_hull_meV_per_atom": 5, "magnetic_order": "none"}, "notes_on_the_results": {"notes": ["Charges from +1 to −1 were calculated, in a supercell of 60 atoms whose images lie 10.1 Å apart. There, at one mean-value k-point, away from Γ, VASP relaxed ten defect structures with PBEsol, and then, with r²SCAN, the best at each charge that the defect held. A relaxation stops, often at its first step in the second functional, once it is predicted to gain under 4 meV more in the first or 8 meV in the second, and that gain is counted. One that runs out of steps may have up to 50 meV left. The size correction (after Kumagai and Oba) uses a static permittivity of 11 to 21 by axis. Of two sites it is on the one that is lowest at a charge of −1, by 0.18 eV in PBEsol. Its other charges were started only there, and on another site its levels may differ.", "Aligned by the mean electrostatic potential, HSE06's valence-band top lies 0.29 eV below r²SCAN's, and its conduction-band bottom 0.25 eV above r²SCAN's, whose gap is 2.70 eV with the supercell's settings. Unless it is said below, a deep level stays put while those edges move, so its depth changes by that edge's shift.", "The formation energies and levels are from single points in our DFT code with r²SCAN, at the same k-point, on the structures that VASP relaxed: the perfect cell's and the defect's at charges of +1 and −1, and also as the trapped hole distorts it. The elements' energies are our DFT code's too, as the chemical potentials are. The structures, the spins, the orbitals that decide which states count and the relaxation that follows a capture are VASP's. So are r²SCAN's own gap and band edges above.", "A charge between +1 and −1 may be stable too.", "At a charge of −1, it has 3 Sc at 2.02 to 2.04 Å and 1 Y at 2.27 Å, where O had 3 Sc at 2.05 to 2.11 Å and 1 Y at 2.33 Å. At a charge of +1, it has 1 Se at 1.93 Å and 3 Sc at 2.15 to 2.22 Å, where O had 3 Sc at 2.05 to 2.11 Å and 1 Y at 2.33 Å (of which 1 Y is now 2.58 Å away), and lies 0.6 Å off the site, and one Se atom has moved 0.8 Å towards the defect's site.", "These energies put the crystal 5 meV per atom above its competing phases of other formulas, which is within the functional's error, so it is taken as level with them, which narrows the chemical potentials' range or fixes them.", "The following capture's numbers are only for information, and aren't settled, since one of its two states is never stable. At a charge of 0 the defect can capture an electron from the conduction-band bottom, which frees 2.90 eV. The atoms then move, by 3.3 amu^½ Å in mass-weighted distance, and give 0.83 eV to phonons, so the emission peaks at 2.07 eV. Of that relaxation, 0.24 eV is the correction for the cell's size, mostly for the ions' polarisation beyond it. The motion and its forces are only those within the cell. By the forces that set off that motion, the phonons' mean energy is 43 meV, and so the Huang–Rhys factor is 19. That makes the band 0.45 eV wide at half its height in the cold, and 0.54 eV at 300 K. The two states' parabolas cross 1.3 eV up, which is the classical barrier to capture without light. Any error in HSE06's gap passes into these energies. This capture is at the level (0/−1), 0.35 eV above the valence-band top and 2.90 eV below the conduction-band bottom. That isn't among the levels above, since the state at a charge of 0 didn't come out stable. In that state the hole traps itself. 38% of its orbital is on one N, with 21% on one Se and 17% on one Sc nearby. The N's 3 bonds to Sc, of 2.02 to 2.04 Å, lengthen by 0.07 Å, and its bond to Y, of 2.27 Å, lengthens by 0.11 Å.", "With the Fermi level at the valence-band top, the formation energy is 2.13 eV at a charge of 0. By these runs that charge is never stable.", "N₂ and O₂ are taken as no richer than at 1000 K and 1 bar, and all else is at 0 K. With the Fermi level less than 0.76 eV below the conduction-band bottom its energy is below zero, so it would form until it had pushed the Fermi level back.", "Only the nearest neighbours are listed, so longer bonds may be left out. HSE06 often makes so wide a gap too narrow, by a few tenths of an eV or, in the widest, by over 2 eV, so levels may lie further from one edge or both than is given, and one just inside the true gap may be missed. The edges' error also passes into the formation energies of charged states, and of those with a shallow or localised carrier.", "With two or more holes, this defect may have a lower structure than the search found, since the atoms around it can then bond or move in more ways than were tried. So the values that this is likeliest to change aren't given, and the others are for the structures that were found."]}, "run_times": {"this_property": ["Our DFT code, r²SCAN single point (10 atoms, 54 k-points): 9 s on 4 vCPUs (AMD EPYC).", "Our DFT code, HSE06 single point with band energies (10 atoms, 54 k-points, bands at 3 k-points): 46 s on 16 vCPUs (AMD EPYC).", "Our DFT code, r²SCAN single point with band energies (10 atoms, 120 k-points, bands at 4 k-points): 12 s on 4 vCPUs (AMD EPYC).", "Our DFT code, r²SCAN DFPT Γ-point phonons, permittivity and Born charges with their ground state (10 atoms, 54 k-points, further k-points of its own for the field's response): 26 s on 16 vCPUs (AMD EPYC).", "pydefect, finite-size charge corrections, 13 runs: 2 to 4 s each on 4 vCPUs, summing to 33 s.", "Our DFT code, r²SCAN single point, 4 runs (60 atoms, 1 k-point): from 17 s to 23 s (charged cell) on 4 vCPUs (Intel Xeon), summing to 80 s.", "Our DFT code, r²SCAN single point with band energies (10 atoms, 120 k-points, bands at 16 k-points): 10 s on 4 vCPUs (Intel Xeon).", "Its runs, timed or not, include those on the perfect crystal, and any on an element, but not those behind its hull of competing phases."]}}